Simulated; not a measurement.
{"formula": "Tl3SmHo2S6", "space_group": "C2/m", "property": "refractive index and optical absorption", "method": {"name": "r²SCAN+rVV10 by independent particles, moved to HSE06's gap, without excitons, local fields, phonons or spin–orbit coupling", "program": "our DFT code", "known_error": "We have no test with 4f electrons held in the core, and in our tests on 54 other crystals with direct gaps over 1.2 eV, it missed the refractive index measured below the gap by 3% on average."}, "notes": ["If p, d or f levels of Tl form a band edge, spin–orbit coupling mixes them, which can brighten a weak or forbidden transition, though not one that parity forbids, and can shrink the spread between polarisations. The 4f electrons of Sm and Ho are held in the core, so every transition from or to them is missing, and the real crystal can absorb light below these onsets.", "The onsets share the error of HSE06's gap. In our tests on six semiconductors with 4f electrons in the core, HSE06's gap was narrower than the measured one, mostly an edge of absorption, by 0.35 eV on average and by up to 0.6.", "Coordinates of k are in the reciprocal axes of the conventional cell.", "The remaining notes are on the crystal's structure and ground state.", "Sm and Ho are calculated as trivalent, with their 4f electrons held in the core, so those moments and levels are left out. Their PAW files are pslibrary's, regenerated with an added f projector that was set by agreement with VASP.", "Sm's empty 4f level may really lie below the conduction band, and narrow the gap.", "The gap in r²SCAN+rVV10 is typically 20 to 30% too narrow, by our tests.", "With spin–orbit coupling a gap in r²SCAN+rVV10 is usually too narrow, so it needn't be nearer the real one than the gap without.", "The ground state's values with spin–orbit coupling are our DFT code's without it, plus the changes that VASP finds in r²SCAN, since our DFT code can't add it with our PAW files that hold 4f electrons in the core."], "caution": "Some of these results are doubtful; see the notes after them.", "values": {"refractive_index_at_long_wavelengths": 2.59, "electronic_permittivity": 6.73, "refractive_index_at_589_nm": 2.78, "refractive_index_at_589_nm_by_polarisation": {"along a": 2.75, "along b": 2.75, "perpendicular to the ab plane": 2.84}, "birefringence_at_long_wavelengths": 0.072, "birefringence_at_589_nm": 0.09, "abbe_number": null, "onset_of_direct_absorption_at_1_per_μm_eV": 3.15, "onset_above_band_gap_eV": 1.05, "onset_of_direct_absorption_at_10_per_μm_eV": 3.67, "direct_absorption_at_589_nm_per_μm": 0, "efficiency_of_an_ideal_solar_cell_0.5_μm_thick_by_direct_absorption_percent": 2.0}, "structure": {"cell": {"a": 6.935, "b": 12.009, "c": 7.804, "beta": 107.22}, "sites": [["Tl", "2a", 0, 0, 0], ["Tl", "4g", 0, 0.3346, 0], ["Sm", "2d", 0, 0.5, 0.5], ["Ho", "4h", 0, 0.1667, 0.5], ["S", "4i", 0.2261, 0, 0.6996], ["S", "8j", 0.2374, 0.3297, 0.7013]], "relaxed_in": "r²SCAN+rVV10", "starting_structure": "a calculated one from the Alexandria database"}, "ground_state": {"method": "r²SCAN+rVV10", "program": "our DFT code", "energy_above_hull_meV_per_atom": 2, "magnetic_order_without_4f_moments": "none"}, "notes_on_the_results": {"notes": ["Every transition is moved up by 0.38 eV, which makes the least direct gap 2.54 eV, as in HSE06. The band gap in HSE06 is 2.10 eV, and without phonons nothing is absorbed between the two.", "The transition across r²SCAN+rVV10's least direct gap, at the zone-boundary point k = (0, 0, 0.5), is weak: its Kane energy 2|p|²/m is 0.03 eV, as a mean over polarisations. The first transition at that point whose mean Kane energy is 1 eV or more lies 0.74 eV higher.", "Direct absorption that is under 1 per μm, but can still matter in a thick piece, begins at the least direct gap of 2.54 eV.", "Some polarisation reaches 1 per μm at 3.13 eV, and at 3.22 eV all of them do, a spread of 0.10 eV. The first polarisation lies nearly perpendicular to the ab plane and the last along b, 90° apart.", "Up to 10 eV, the mean ε₂, smoothed by 0.1 eV, has peaks of 15 at 4.5 eV and 3.7 at 8.0 eV.", "The mean index rises by 0.1589 from 656 to 486 nm, for an Abbe number of 11.2, which doesn't count, since the crystal absorbs at or near those wavelengths.", "Sunlight (AM1.5G) offers 12.5 mA/cm² above the band gap of 2.10 eV, of which a film 500 nm thick on a mirror, with no reflection at its front, absorbs 1.2 by direct transitions. With only the radiative loss of a perfect absorber with that gap, a film's efficiency would be 2.0%. With so indirect a gap a real film also absorbs with a phonon's help, as silicon does, and could be far more efficient.", "Spin–orbit coupling, which is left out, narrows the least direct gap by an estimated 0.19 eV, and may move the onsets by as much.", "The remaining notes are on the crystal's structure and ground state.", "The ground state's band edges weren't searched for again with spin–orbit coupling, so its gap with that may be too wide."]}, "run_times": {"this_property": ["Our DFT code, HSE06 single point with band energies (12 atoms, 30 k-points, bands at 4 k-points): 2.4 min on 16 vCPUs (Intel Xeon).", "Our DFT code, r²SCAN+rVV10 single point with independent-particle optics (12 atoms, 63 k-points, 126 bands, k·p interpolation between the k-points): 2.4 min on 4 vCPUs (Intel Xeon).", "Our DFT code, r²SCAN+rVV10 single point with independent-particle optics (12 atoms, 63 k-points, 1 k-point for the optics, 37 empty bands): 47 s on 4 vCPUs (Intel Xeon).", "Together these used 52 vCPU-minutes."]}}